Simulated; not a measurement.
{"formula": "RuP2", "space_group": "Pnnm", "property": "the gap in a hybrid whose share of exact exchange follows the crystal's screening", "method": {"name": "a dielectric-dependent hybrid, starting from the crystal as relaxed in r²SCAN", "program": "dft", "run_in": "DD-r²SCANH with spin–orbit coupling", "in_general": "DD-r²SCANH is r²SCAN with a share 1/ε∞ of exact exchange at every range. Elements beyond Ni bring spin–orbit coupling, except beside some lanthanides. Zero-point motion, narrowing wide gaps by up to 1 eV, is omitted. Allowing for both, over 39 solids (Riemelmoser et al., 2026, Nat. Commun. 17, 8323) its mean error was 0.1 eV for gaps under 4.5 eV and 0.4 above. HSE06 rivals it only below 2 eV. The DFT code gives the permittivity and the levels, and our own scripts find the band edges among them.", "caveats": ["This hybrid has no fitted number, but its authors chose r²SCAN as its base by agreement with measured band gaps, and this crystal may have been among those compared."]}, "notes": ["The DFT code calculated the crystal as relaxed in r²SCAN, with no atom moved, in the dielectric-dependent hybrid DD-r²SCANH, which here is r²SCAN with 5.7% exact exchange at every range."], "values": {"band_gap_by_DD-r²SCANH_in_eV": 0.88, "excess_of_the_least_direct_gap_over_the_band_gap_by_DD-r²SCANH_in_eV": 0.55, "electronic_permittivity_by_r²SCAN": 17.4}, "structure": {"cell": {"a": 5.116, "b": 5.902, "c": 2.896}, "sites": [["Ru", "2a", 0, 0, 0], ["P", "4g", 0.1628, 0.3736, 0]], "relaxed_in": "r²SCAN", "starting_structure": "a measured one from the Crystallography Open Database"}, "notes_on_the_results": {"notes": ["That share is the inverse of the electronic permittivity, which by perturbation theory in r²SCAN is 17.4, the mean of the principal values 15.1, 18.1 and 19.0.", "Band gap in DD-r²SCANH, with spin–orbit coupling: 0.88 eV, indirect, from a point near k = (0.49, 0.5, 0.14) to a point near k = (0, 0, 0.22). The least direct gap is 1.43 eV, at a point near k = (0, 0.27, 0.24). Without the coupling the band gap is 0.87 eV. Here k is in the reciprocal axes of the conventional cell."]}, "run_times": {"this_calculation": ["r²SCAN DFPT permittivity and Born charges with their ground state (6 atoms, 270 k-points, further k-points of its own for the field's response): 14 s on 16 vCPUs (AMD EPYC).", "r²SCAN-based global hybrid single point (6 atoms, 250 k-points): 11 s on 16 vCPUs (AMD EPYC).", "r²SCAN-based global hybrid single point with band energies (6 atoms, 250 k-points, bands at 7 k-points): 41 s on 16 vCPUs (AMD EPYC).", "r²SCAN+SOC single point with band energies (6 atoms, 144 k-points, with a search for the band edges over many further k-points): 9 s on 16 vCPUs (AMD EPYC).", "r²SCAN-based global hybrid+SOC single point (6 atoms, 250 k-points): 2.5 min on 16 vCPUs (Intel Xeon).", "r²SCAN-based global hybrid+SOC single point with band energies (6 atoms, 250 k-points, bands at 3 k-points): 3.1 min on 16 vCPUs (AMD EPYC).", "Together these used 1.8 vCPU-hours."]}}